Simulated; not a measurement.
{"formula": "K2LiCdBr5", "space_group": "Cmc2_1", "property": "relaxed structure and formation energy", "method": {"name": "r²SCAN+rVV10", "program": "dft"}, "notes": ["A learned potential took the relaxation's first steps, and DFT finished it. No distortion of lower symmetry was looked for, except any that an order of spins or orbitals brings, so the crystal may be unstable against one.", "The hull is built from a list of measured and predicted phases of these elements, in the same method. Most of those were relaxed by a learned potential and then loosely by DFT, which in a few left the potential's cell as it was.", "A label such as K1 counts that element's sites, in the structure's order.", "The formation energy is relative to bcc K, bcc Li, hcp Cd and solid Br₂.", "Our list of phases has no other structure of this formula, so none was compared.", "The gap of a halide in r²SCAN+rVV10 is typically 25 to 35% too narrow, by our tests."], "values": {"formation_energy_eV_per_atom": -1.62, "energy_above_hull_meV_per_atom": 9, "cohesive_energy_eV_per_atom": 2.98, "band_gap_eV": 3.5, "gap_is_direct": true, "least_direct_gap_eV": 3.5, "density_g_per_cm3": 3.78, "volume_Å3_per_atom": 29.15, "magnetic_order": "none", "dimensions_of_bonding": 3, "is_polar": true, "nearest_neighbours_Å": {"Li–Br": 2.42, "Cd–Br": 2.68, "K–Br": 3.19}, "neighbours": {"K1": "8 Br at 3.19 to 3.72 Å", "K2": "8 Br (7 at 3.19 to 3.41 and 1 at 3.84 Å)", "Li": "4 Br (1 at 2.42, 2 at 2.51 and 1 at 2.63 Å) [LiBr₄, with angles of 99, 115 and 119°]", "Cd": "6 Br at 2.68 to 2.87 Å [CdBr₆ octahedron, angles 84 to 97°]", "Br1": "2 Li at 2.51 Å (115° apart), 1 Cd at 2.76 Å and 2 K at 3.64 and 3.84 Å", "Br2": "2 Cd at 2.83 Å (97° apart) and 3 K (1 at 3.30 and 2 at 3.33 Å)", "Br3": "1 Li at 2.63 Å, 2 Cd at 2.87 Å and 3 K (1 at 3.41 and 2 at 3.72 Å)", "Br4": "1 Cd at 2.68 Å and 4 K (2 at 3.30 and 2 at 3.33 Å)", "Br5": "1 Li at 2.42 Å and 4 K at 3.19 Å"}, "shortest_distances_of_other_pairs_Å": {"Li–Cd": 3.67}, "lowest_mixture_of_other_formulas": [{"formula": "K4CdBr6", "space_group": "R-3c", "share_of_atoms": 0.407, "formation_energy_eV_per_atom": -1.738, "structure_is_by_analogy": true}, {"formula": "KCdBr3", "space_group": "Pnma", "share_of_atoms": 0.37, "formation_energy_eV_per_atom": -1.446, "structure_is_by_analogy": true}, {"formula": "LiBr", "space_group": "Fm-3m", "share_of_atoms": 0.222, "formation_energy_eV_per_atom": -1.736, "structure_is_from": "the Materials Project"}], "energy_above_that_mixture_meV_per_atom": 9}, "structure": {"cell": {"a": 4.238, "b": 18.524, "c": 13.367}, "sites": [["K", "4a", 0, 0.1068, 0], ["K", "4a", 0, 0.1284, 0.3716], ["Li", "4a", 0, 0.4412, 0.2432], ["Cd", "4a", 0, 0.2092, 0.6616], ["Br", "4a", 0, 0.0607, 0.6429], ["Br", "4a", 0, 0.2842, 0.0214], ["Br", "4a", 0, 0.3062, 0.3052], ["Br", "4a", 0, 0.3534, 0.6812], ["Br", "4a", 0, 0.5018, 0.4036]], "relaxed_in": "r²SCAN+rVV10", "before_relaxation": {"source": "a calculated one from the Alexandria database", "space_group": "Cmc2_1", "cell": {"a": 4.312, "b": 19.051, "c": 13.949}, "sites": [["K", "4a", 0, 0.1036, 0], ["K", "4a", 0, 0.1279, 0.3621], ["Li", "4a", 0, 0.4339, 0.2369], ["Cd", "4a", 0, 0.212, 0.6509], ["Br", "4a", 0, 0.0654, 0.6385], ["Br", "4a", 0, 0.2818, 0.0136], ["Br", "4a", 0, 0.3028, 0.2896], ["Br", "4a", 0, 0.3538, 0.6731], ["Br", "4a", 0, 0.4984, 0.3908]]}}, "notes_on_the_results": {"notes": ["Through its 4 Br, Li shares edges with 2 Cd, and corners with 2 Li (Li–Br–Li 115°). Through its 6 Br, Cd shares edges with 2 Li and 2 Cd. That count leaves out K.", "No moments survive from a start with parallel spins.", "The band gap is direct, at Γ. The valence bands are as high at the zone-boundary point k = (0, 1, 0), to within 0.01 eV. Here k is in the reciprocal axes of the conventional cell."], "on_the_method": {"known_error": "On compounds with a large volume per atom in our tests, it missed measured formation enthalpies by 0.06 eV per atom and volumes by 1.7% on average. Its competing phases and elements may have used any of our builds. Put on one zero, their energies agreed within 0.13 meV per atom in nine of ten, but about one magnetic run in fifty ended in another state."}}, "run_times": {"relaxation_and_ground_state": ["The learned potential PET-MAD, first guess at the structure, which DFT may not use (18 atoms): 12 s on 4 vCPUs (Intel Xeon).", "r²SCAN+rVV10 single point (18 atoms, 20 k-points, spin-polarised): 24 s on 4 vCPUs (AMD EPYC).", "r²SCAN+rVV10 single point (18 atoms, 80 k-points): 10 s on 16 vCPUs (AMD EPYC).", "r²SCAN+rVV10 relaxation (18 atoms, 20 k-points, 5 steps): 8 s on 16 vCPUs (AMD EPYC).", "r²SCAN+rVV10 single point with band energies (18 atoms, 20 k-points, bands at 54 k-points): 19 s on 16 vCPUs (Intel Xeon).", "r²SCAN+rVV10 single point with band energies (18 atoms, 20 k-points, bands at 10 k-points): 32 s on 4 vCPUs (AMD EPYC).", "Together these used 14 vCPU-minutes."]}}